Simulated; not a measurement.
{"film": "amorphous sp²-bonded BN", "guest": "Ir", "charge": "+1", "method": "Plane-wave PAW DFT in our DFT code, at Γ, in fixed periodic cells with one added atom of the guest. Many starts were proposed by a learned potential, and r²SCAN found every structure here, with a cutoff of 330 eV, coarse grids and a held total spin. Energies are single points at those structures, with a free spin and the program's search for lower electronic states, in r²SCAN, r²SCAN+rVV10 and PBEsol at 570 eV, and in HSE06 and DD-PBE0 at 510 eV. (The cutoffs are smooth, and the program's warnings quote their upper ends, 10% higher.) Another method may prefer another site, spin or path than r²SCAN's. DD-PBE0 is PBE0 with 1/ε∞ of exact exchange, here 0.27. A full shell with a wide gap was tested for a magnetic state only in r²SCAN. There is no spin–orbit coupling, and no thermal or zero-point term. A cell's highest filled and lowest empty Kohn–Sham levels are given where they lie at the guest, shifted for its images, which can put them outside the gap.", "cells": "The film is modelled by 5 periodic cells, with no surface, which were chosen from 12 for a low energy and a wide gap. Each was built from chosen groups, with no dangling bond, by Wooten, Winer and Weaire's bond switching on our own rough springs, at a chosen 2.1 g/cm³, so its chemistry is assumed, and a deposited film has more defects. The learned potential PET-MAD-S 1.6 then relaxed each, with or without a brief anneal, and kept whichever of 20 or more local disturbances lowered it, and r²SCAN+rVV10 relaxed it to zero stress. This record uses 3 of them.", "check_against_measurements": "This film and charge haven't been checked. In the method's main check, which it missed, singly charged ions' barriers in SiO₂ and As₂Se₃ were about a quarter too low. Six looser comparisons were from 56% too low to 31% too high, and four disputed or doubtful measurements were missed by factors of 2 to 9.", "known_errors": "Cells' barriers scatter by a median 21% of their mean. A missed chain leaves a barrier too high, and a missed site too low. Searched twice as hard from another seed, 11 barriers under 2.8 eV moved by a mean of 7% (37% at worst). Higher ones are usually too high: 11 moved by a mean of 12% (39% at worst), mostly downwards. The RPA, at r²SCAN's structures, differed from 113 full shells' barriers by a mean of 4%, and VASP's r²SCAN from 14 barriers by 1%. In cells four times as large, 9 barriers at charge +1 moved by a mean of 1.4%, and 3 other saddles weren't found again. Real films have rarer and deeper traps, and other defects, than a few small cells do.", "film_alone": {"atoms_in_a_cell": {"B": 66, "N": 66}, "density_g_per_cm3": 2.14, "r²SCAN_permittivity_at_Γ_as_a_median_of_three_cells": {"static": 5.74, "optical": 3.69}, "gap_at_Γ_eV": {"r²SCAN": 2.53, "r²SCAN+rVV10": 2.5, "PBEsol": 1.99, "HSE06": 3.39, "DD-PBE0": 4.33}, "flaws_summed_over_these_cells": {"B with 4 bonds": 2}}, "definitions": "A cell's barrier is the highest top on the lowest chain of hops found that takes the guest from its lowest site to a site at least 10 Å away, and counts from the lowest site. The search, in r²SCAN, pulled the guest from the low sites in many directions, ran elastic bands between some of them, converged the saddles that mattered, and relaxed to both sides of each. The other methods were run only at the first site and r²SCAN's one or two highest tops, so they can miss their own highest. It's that atom's own barrier, with no field and no other defect. The charge is the whole cell's, and the barrier has no correction for its images. The film's strain energy is that of its atoms as they stand, with the guest taken away, over the untouched film. Its lasting change compares the last site with the first, each emptied and relaxed. Two of the film's atoms count as bonded up to 0.33 Å over their covalent radii's sum, unless both are Si, Ge, B or P and they share two or more N, O or C neighbours. A bond is listed as broken or made only if their distance also changes by over 0.5 Å, and a metal's contacts with metals, Si or Ge aren't listed.", "this_charge's_mean_energy_over_the_stablest_at_mid-gap_eV": {"HSE06": 0.0}, "methods_spread_percent_of_r²SCAN's": 3, "methods_agree_on_the_cells'_order": true, "rates": {"about": "log₁₀ of the rate a second of such a move, from each method's mean barrier, with an assumed prefactor of 10¹³ a second, no field, and the film and the charge unchanged. An error of 0.2 eV is 1.5 powers of ten at 400 °C.", "100 °C": {"r²SCAN": -36.8, "r²SCAN+rVV10": -37.1, "PBEsol": -36.2, "HSE06": -37.2, "DD-PBE0": -37.6, "r²SCAN's_slowest_and_fastest_cells": [-51.6, -24.9]}, "400 °C": {"r²SCAN": -14.6, "r²SCAN+rVV10": -14.8, "PBEsol": -14.3, "HSE06": -14.9, "DD-PBE0": -15.1, "r²SCAN's_slowest_and_fastest_cells": [-22.8, -8.0]}}, "by_cell": {"cell 1": {"search": "21 paths that a learned potential proposed, 759 pulls (130 of them drawing together atoms of the film that had lost a bond) and 28 bands met 343 sites and 108 converged saddles, in 47,690 force calls, of which the last 7,324 gained little or nothing. It had gone on from a lower site that was found after it first ended.", "r²SCAN": {"lowest_site": {"film's_bonds_changed": {"broken": {"B–N": 9}, "made": {"B–N": 11}}, "neighbours_Å": "N 2.08, N 2.12, N 2.18, N 2.21, B 2.21, B 2.25, N 2.39, B 2.78", "guest's_Bader_charge_e": 0.71, "cell's_moment_μB": 0, "lowest_empty_level": {"over_the_film's_valence_edge_eV": 2.01, "share_on_the_guest": 0.28}, "film's_strain_energy_eV": 4.0, "atoms_within_3.6_Å_of_the_guest_xyz": "N 1.45 -1.30 -0.73; N -1.93 0.56 0.68; N -0.36 1.01 -1.89; N 0.69 -1.37 1.59; B 1.81 -1.06 0.70; B 1.29 1.36 1.25; N -0.84 -2.00 -1.00; B -0.47 -1.21 2.17; B -1.53 2.06 0.90; B 0.55 -2.50 -1.06; B 2.12 1.61 -0.79; B 2.17 -0.74 -1.84; B 0.19 2.33 -2.02; B -2.60 -0.39 1.65; B -2.85 1.38 -0.15; N 2.62 0.60 -1.72; B -1.30 0.58 -2.86; N 1.36 2.71 -1.28; N 2.65 1.85 0.61; N -1.75 -1.02 2.67; N 3.13 -0.58 1.10; N 1.21 1.65 2.68; B -1.78 -1.92 -2.26; N -1.02 2.68 2.04; N -2.23 -0.50 -2.69; B -1.82 -3.02 -0.47; N -2.34 2.68 -0.13"}, "highest_top": {"distance_from_the_lowest_site_Å": 4.7, "film's_bonds_changed_since_then": {"broken": {"B–N": 2}, "made": {"B–N": 3}}, "neighbours_Å": "N 2.06, N 2.13, B 2.14, B 2.26", "guest's_Bader_charge_e": 0.41, "cell's_moment_μB": 0.0, "guest's_Hirshfeld_moment_μB": 0.03, "highest_filled_level": {"over_the_film's_valence_edge_eV": 0.19, "share_on_the_guest": 0.53}, "lowest_empty_level": {"over_the_film's_valence_edge_eV": 1.2, "share_on_the_guest": 0.55}, "film's_strain_energy_eV": 0.24, "atoms_within_3.6_Å_of_the_guest_xyz": "N -0.05 -0.76 1.91; N 1.96 -0.13 -0.82; B -2.03 0.70 -0.03; B 1.06 -0.45 -1.94; N -1.71 1.25 1.29; N -2.44 -0.76 -0.10; B -1.03 0.46 2.47; B 2.33 1.28 -0.62; B 2.55 -1.21 -0.01; N -1.46 -0.82 -2.35; N -2.20 1.35 -1.39; B -0.62 -2.11 2.03; N 0.84 0.66 -2.86; N 1.71 2.35 -1.36; N 0.82 -1.80 -2.55; N 2.05 -2.51 0.01; B -2.63 -1.20 -1.52; B -0.60 -1.97 -2.55; B 0.99 -3.18 -0.33; B -2.14 0.45 -2.53; B 0.85 -1.42 2.98; B -2.76 -1.88 0.73; B 1.00 2.06 -2.56"}, "hops": [{"top_eV": 3.69, "top_is": "the highest point of a pull or a band, as no saddle converged", "neighbours_at_the_top_Å": "N 1.99, N 2.00, B 2.05, N 2.17, N 2.27", "next_site_eV": 0.82, "neighbours_there_Å": "N 2.00, N 2.00, B 2.02, N 2.15, N 2.34", "guest_moves_Å": 0.7, "film's_largest_move_Å": 2.1}, {"top_eV": 4.5, "neighbours_at_the_top_Å": "N 2.00, N 2.05, B 2.05, B 2.06", "next_site_eV": 1.42, "neighbours_there_Å": "N 2.00, B 2.01, N 2.13, N 2.21, N 2.22, B 2.25, B 2.82", "guest_moves_Å": 4.4, "film's_largest_move_Å": 0.7, "lesser_sites_passed": 5}, {"top_eV": 4.78, "neighbours_at_the_top_Å": "N 2.06, N 2.13, B 2.14, B 2.26", "next_site_eV": 3.02, "neighbours_there_Å": "N 2.10, N 2.12, B 2.13, N 2.14, B 2.29", "guest_moves_Å": 1.7, "film's_largest_move_Å": 0.6}, {"top_eV": 4.32, "neighbours_at_the_top_Å": "N 2.10, N 2.12, N 2.16, B 2.17, B 2.24", "next_site_eV": 2.94, "neighbours_there_Å": "N 2.04, B 2.10, N 2.11, N 2.14, B 2.20", "guest_moves_Å": 1.4, "film's_largest_move_Å": 0.4, "lesser_sites_passed": 1}, {"top_eV": 4.45, "neighbours_at_the_top_Å": "B 2.08, N 2.12, N 2.15, N 2.15, N 2.21, B 2.23, N 2.71", "next_site_eV": 3.46, "neighbours_there_Å": "B 2.05, N 2.06, N 2.10, N 2.10, B 2.30", "guest_moves_Å": 2.9, "film's_largest_move_Å": 0.7, "lesser_sites_passed": 3}, {"top_eV": 4.5, "neighbours_at_the_top_Å": "N 2.18, N 2.21, B 2.23", "next_site_eV": 3.47, "neighbours_there_Å": "N 2.01, N 2.10, B 2.24, B 2.26, N 2.32, B 2.33", "guest_moves_Å": 3.2, "film's_largest_move_Å": 0.4}], "film's_bonds_changed_at_the_end": {"broken": {"B–N": 3}, "made": {"B–N": 4}}, "lasting_change_in_the_film_eV": -2.39}}, "cell 2": {"search": "8 paths that a learned potential proposed, 326 pulls (13 of them drawing together atoms of the film that had lost a bond) and 7 bands met 134 sites and 52 converged saddles, in 16,824 force calls, of which the last 7,709 gained little or nothing.", "r²SCAN": {"lowest_site": {"film's_bonds_changed": {"broken": {"B–N": 2}, "made": {"B–N": 3}}, "neighbours_Å": "N 2.08, B 2.09, N 2.11, N 2.32, B 2.77", "guest's_Bader_charge_e": 0.48, "cell's_moment_μB": 0, "film's_strain_energy_eV": 1.68, "atoms_within_3.6_Å_of_the_guest_xyz": "N -2.00 -0.56 -0.11; B 0.03 1.88 0.91; N -1.05 1.26 -1.32; N 0.69 -1.68 1.44; B -2.28 0.71 -1.00; N 2.60 0.66 -0.50; B 1.88 1.89 -0.75; N -0.74 -2.00 -1.81; N 1.22 2.53 0.38; B -2.01 -1.76 -1.07; B -0.08 -1.34 2.61; B 2.44 -0.25 -1.64; B -2.59 -0.47 1.34; N -2.35 0.85 2.08; N -1.57 -1.28 2.55; B -0.03 -3.06 -1.13; B 2.12 -1.87 1.68; N -0.92 2.75 1.61; B -1.16 2.69 -1.72; B -1.65 0.20 3.07; N 2.65 -1.66 -1.57; B 0.39 -3.23 1.35"}, "highest_top": {"distance_from_the_lowest_site_Å": 8.5, "film's_bonds_changed_since_then": {"broken": {"B–N": 1}, "made": {"B–N": 1}}, "neighbours_Å": "N 2.00, B 2.08, N 2.15, B 2.26, N 2.31, B 2.76", "guest's_Bader_charge_e": 0.32, "cell's_moment_μB": 0.0, "guest's_Hirshfeld_moment_μB": 0.18, "lowest_empty_level": {"over_the_film's_valence_edge_eV": 0.23, "share_on_the_guest": 0.43}, "film's_strain_energy_eV": -1.2, "atoms_within_3.6_Å_of_the_guest_xyz": "N 1.39 -1.11 -0.94; B 1.86 -0.80 0.47; N -0.03 1.25 1.75; B -0.50 0.90 -2.02; B 0.34 -2.10 -0.87; N 2.09 0.75 0.62; B -0.58 0.08 2.46; B 1.44 1.17 1.82; N -0.83 2.23 -1.34; N -0.85 -2.02 -1.63; B -1.41 2.37 -0.02; B 1.58 -0.44 -2.25; N 0.79 0.60 -2.84; N -1.72 0.15 -2.46; N -2.56 1.61 0.57; B -1.91 -1.24 -2.23; N 0.27 -0.94 3.07; N 2.31 -1.60 1.61; N 0.17 -3.29 -0.11; N -2.02 0.21 2.71; B -0.26 2.74 1.97; B -2.83 0.99 1.84"}, "hops": [{"top_eV": 2.7, "neighbours_at_the_top_Å": "B 1.98, N 1.99, N 2.68", "next_site_eV": 0.81, "neighbours_there_Å": "N 2.04, N 2.14, B 2.17, N 2.30, B 2.34, B 2.36", "guest_moves_Å": 2.9, "film's_largest_move_Å": 0.7, "lesser_sites_passed": 1}, {"top_eV": 2.46, "top_is": "the highest point of a pull or a band, as no saddle converged", "neighbours_at_the_top_Å": "N 1.99, N 2.04, B 2.23, B 2.24, N 2.29", "next_site_eV": 1.11, "neighbours_there_Å": "N 2.06, N 2.07, N 2.08, B 2.19, B 2.21, B 2.31", "guest_moves_Å": 1.9, "film's_largest_move_Å": 0.4}, {"top_eV": 2.54, "top_is": "the highest point of a pull or a band, as no saddle converged", "neighbours_at_the_top_Å": "N 2.05, B 2.06, B 2.11, N 2.23, B 2.26, N 2.28", "next_site_eV": 0.74, "neighbours_there_Å": "N 2.06, N 2.11, N 2.16, B 2.21, B 2.33, B 2.56", "guest_moves_Å": 2.8, "film's_largest_move_Å": 0.5}, {"top_eV": 2.69, "neighbours_at_the_top_Å": "N 2.04, B 2.08, N 2.39, N 2.57", "next_site_eV": 0.46, "neighbours_there_Å": "N 2.02, B 2.03, N 2.10, B 2.19, N 2.29, N 2.29", "guest_moves_Å": 4.3, "film's_largest_move_Å": 0.7, "lesser_sites_passed": 7}, {"top_eV": 2.8, "neighbours_at_the_top_Å": "N 2.00, B 2.08, N 2.15, B 2.26, N 2.31, B 2.76", "next_site_eV": 1.12, "neighbours_there_Å": "N 2.04, B 2.09, N 2.09, N 2.09, B 2.25, N 2.36, N 2.72", "guest_moves_Å": 1.8, "film's_largest_move_Å": 0.7, "lesser_sites_passed": 2}, {"top_eV": 2.36, "neighbours_at_the_top_Å": "N 2.00, N 2.07, B 2.16, N 2.23, B 2.28, B 2.29, N 2.46, B 2.83", "next_site_eV": 2.22, "neighbours_there_Å": "N 1.99, B 2.10, B 2.12, N 2.12, N 2.17, B 2.21, N 2.35, B 2.74", "guest_moves_Å": 1.0, "film's_largest_move_Å": 0.3}], "film's_bonds_changed_at_the_end": {"broken": {"B–N": 1}, "made": {"B–N": 1}}, "lasting_change_in_the_film_eV": 0.0}}, "cell 3": {"search": "8 paths that a learned potential proposed, 416 pulls (81 of them drawing together atoms of the film that had lost a bond) and 15 bands met 221 sites and 58 converged saddles, in 23,195 force calls, of which the last 7,881 gained little or nothing.", "r²SCAN": {"lowest_site": {"film's_bonds_changed": {"broken": {"B–N": 4}, "made": {"B–N": 6}}, "neighbours_Å": "N 2.03, N 2.09, B 2.15, N 2.19, N 2.19, B 2.22", "guest's_Bader_charge_e": 0.48, "cell's_moment_μB": 0, "highest_filled_level": {"over_the_film's_valence_edge_eV": -0.08, "share_on_the_guest": 0.38}, "film's_strain_energy_eV": -2.1, "atoms_within_3.6_Å_of_the_guest_xyz": "N 1.69 -0.29 1.09; N 0.01 -2.04 -0.44; B -1.45 1.57 0.23; N -0.21 2.17 -0.13; N -1.97 0.53 -0.80; B 0.42 1.68 -1.39; B 1.55 1.09 1.52; B -0.61 -2.07 -1.87; N -0.98 -1.98 1.85; B -0.40 -2.75 0.76; B -1.64 0.85 -2.23; B 1.19 -2.41 -1.33; N -0.55 1.73 -2.52; B -3.09 -0.39 -0.40; N 1.81 2.00 -1.64; N 2.25 2.14 0.88; B 2.55 -0.89 1.99; N 0.61 -2.04 -2.60; N 1.04 1.38 2.88; N -2.27 2.29 1.19; B 2.67 2.14 -0.50; B -2.46 -1.97 1.49; N -3.31 -0.93 0.93"}, "highest_top": {"distance_from_the_lowest_site_Å": 5.4, "film's_bonds_changed_since_then": {"broken": {"B–N": 1}, "made": {"B–N": 1}}, "neighbours_Å": "B 2.07, N 2.11, B 2.15, N 2.20, N 2.28, B 2.38, N 2.66, B 2.77", "guest's_Bader_charge_e": 0.24, "cell's_moment_μB": 0, "lowest_empty_level": {"over_the_film's_valence_edge_eV": 0.68, "share_on_the_guest": 0.46}, "film's_strain_energy_eV": -2.22, "atoms_within_3.6_Å_of_the_guest_xyz": "B 0.83 -1.89 0.08; N -0.63 -2.02 -0.02; B -1.72 -1.14 0.60; N -1.11 1.85 -0.44; N 1.41 -1.26 1.28; B 0.29 2.24 -0.74; B -1.67 1.84 0.91; N -1.63 0.05 -2.10; B 2.44 -0.65 -1.13; N -1.72 -0.84 2.03; N 1.72 -1.93 -1.10; B -1.89 1.38 -1.60; B 1.02 0.86 -2.63; B 0.70 2.33 1.69; N 1.24 2.73 0.30; N -2.93 -0.82 -0.19; B -2.41 -1.11 -1.57; B 0.94 -1.31 2.68; N 0.63 2.20 -2.16; N -0.78 2.56 1.83; N 2.32 0.29 -2.25; N -2.89 1.19 1.32; B -1.25 -2.94 -1.17; B -2.38 0.35 2.43; N 3.40 -0.53 -0.07; B 3.03 -1.29 1.17"}, "hops": [{"top_eV": 1.49, "neighbours_at_the_top_Å": "N 1.94, N 2.00, B 2.18, B 2.32, N 2.63", "next_site_eV": 0.33, "neighbours_there_Å": "N 2.01, N 2.02, B 2.13, N 2.33, B 2.35, N 2.40", "guest_moves_Å": 1.5, "film's_largest_move_Å": 0.3}, {"top_eV": 2.44, "neighbours_at_the_top_Å": "N 1.84, N 2.03, B 2.24", "next_site_eV": 1.17, "neighbours_there_Å": "N 1.91, N 2.11, N 2.18, B 2.24, B 2.28, B 2.34", "guest_moves_Å": 1.9, "film's_largest_move_Å": 0.4, "lesser_sites_passed": 1}, {"top_eV": 2.66, "neighbours_at_the_top_Å": "N 2.13, B 2.21, N 2.22, N 2.23", "next_site_eV": 1.32, "neighbours_there_Å": "N 2.01, N 2.07, N 2.10, B 2.13, N 2.14, B 2.23", "guest_moves_Å": 3.1, "film's_largest_move_Å": 0.3, "lesser_sites_passed": 3}, {"top_eV": 3.49, "neighbours_at_the_top_Å": "B 2.07, N 2.11, B 2.15, N 2.20, N 2.28, B 2.38, N 2.66, B 2.77", "next_site_eV": 1.45, "neighbours_there_Å": "N 2.05, N 2.13, N 2.14, B 2.15, N 2.18, B 2.25, B 2.44", "guest_moves_Å": 4.2, "film's_largest_move_Å": 0.9, "lesser_sites_passed": 3}, {"top_eV": 3.09, "neighbours_at_the_top_Å": "N 2.03, N 2.08, N 2.10, B 2.13, B 2.29, N 2.44", "next_site_eV": 1.88, "neighbours_there_Å": "N 2.05, N 2.09, N 2.18, B 2.22, B 2.26, N 2.34", "guest_moves_Å": 1.8, "film's_largest_move_Å": 0.6}, {"top_eV": 3.01, "neighbours_at_the_top_Å": "N 2.01, N 2.03, B 2.12, B 2.73", "next_site_eV": 2.85, "neighbours_there_Å": "N 2.01, N 2.14, B 2.17, N 2.18", "guest_moves_Å": 2.4, "film's_largest_move_Å": 1.0, "lesser_sites_passed": 2}], "film's_bonds_changed_at_the_end": {"broken": {"B–N": 1}, "made": {"B–N": 1}}, "lasting_change_in_the_film_eV": -0.1}}}, "run_times": ["further relaxations at one charge, in r²SCAN at the searches' cutoff, in our DFT code, 3 runs (133 atoms): 68 to 109 s each on one H100.", "a stretch of the search for hops, in r²SCAN at the searches' cutoff, in our DFT code, 8 runs (133 atoms): 261 to 1,620 s each on one H100.", "searches for saddles and their ends with a learned potential, and not DFT, 8 runs (133 atoms): 288 to 679 s each on one shared H100.", "saddles from proposed paths, in r²SCAN at the searches' cutoff, in our DFT code, 4 runs (133 atoms): 211 to 334 s each on one H100.", "bands that could complete a lower chain, in r²SCAN at the searches' cutoff, in our DFT code, 3 runs (133 atoms): 46 to 57 s each on one H100.", "relaxations of the film with the guest taken out, in r²SCAN at the searches' cutoff, in our DFT code, 5 runs (132 atoms): 179 to 736 s each on 4 vCPUs (AMD EPYC 9755).", "single points in r²SCAN, with the search for lower states, in our DFT code, 14 runs (132 to 133 atoms): 67 to 979 s each on 8 vCPUs (AMD EPYC 9755).", "single points in r²SCAN, then r²SCAN+rVV10, then PBEsol, with the search for lower states, in our DFT code, 7 runs (133 atoms): 135 to 569 s each on 8 vCPUs (AMD EPYC 9755).", "single points in HSE06, then DD-PBE0, with the search for lower states, in our DFT code, 7 runs (133 atoms): 26 to 100 s each on one H100."]}